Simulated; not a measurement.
{"formula": "CoNi", "space_group": "P-6m2", "property": "optical response and colour of a metal", "method": {"name": "r²SCAN", "program": "dft", "known_error": "In our tests on 21 metals, its reflectance near 633 nm missed the measured one by 4 percentage points in the median, but by 19 to 28 in copper, TiN and AuAl₂, and in an earlier test by 38 in VN."}, "notes": ["The spectrum is that of independent particles, without local fields or spin–orbit coupling. The free electrons' damping isn't calculated, but taken as 0.1 eV. The transitions between bands are smeared by 0.1 eV, and their lifetimes, which would smooth peaks and dips, are left out.", "A reflectance is a flat surface's at normal incidence, and the colour is that of its mirror reflection in daylight. They and ε are means over polarisations. The film is free-standing and has that mean ε, and the sunlight is AM1.5G. The sphere is far smaller than the wavelength, and a value for a range is a mean over photon energy. The dip is the lowest clear local minimum from 390 to 750 nm, and its place is only rough.", "These are the figures of the magnetic order that is given, and can change much with that order. The plasma energy and colour can be far off if the moments are false.", "The lowest plasmon is taken as the first energy at which ε₁ rises through zero with an ε₂ under 2, or under 5 if that zero is sharp.", "The remaining notes are on the crystal's structure and ground state.", "r²SCAN puts the magnetic metals Cr, Fe and Co too low in energy beside many of their compounds, so one that has been made can seem unstable, most of all where that element is among its competing phases.", "r²SCAN can give a metal moments that are too large, or that the real one lacks, and can choose the wrong order."], "structure": {"cell": {"a": 2.462, "c": 4.032}, "sites": [["Co", "1a", 0, 0, 0], ["Ni", "1d", "1/3", "2/3", 0.5]], "relaxed_in": "r²SCAN", "starting_structure": "a calculated one from the Alexandria database"}, "values": {"unscreened_plasma_energy_of_free_electrons_eV": 7.15, "least_unscreened_plasma_energy_over_polarisations_eV": 6.74, "polarisation_of_plasmon_and_onset": "none, as they are those of the mean ε", "lowest_plasmon_eV": null, "interband_onset_eV": null, "reflectance_percent": {"450 nm": 68, "550 nm": 73, "633 nm": 66, "650 nm": 65}, "permittivity_at_633_nm": {"ε1": -7.3, "ε2": 35}, "dip_in_reflectance": {"wavelength_nm": 660, "reflectance_percent": 65}, "interband_ε2": {"0.5 eV": 39, "0.75 eV": 23, "1 eV": 29, "1.25 eV": 41, "1.5 eV": 35, "2 eV": 36, "3 eV": 12, "5 eV": 4.2}, "plasmonic_quality_−ε1/ε2_at_633_nm": 0.21, "colour_CIELAB": {"L*": 88, "a*": -4, "b*": 2, "C*": 5}, "sunlight_absorbed_by_an_opaque_piece_percent": 29, "daylight_through_a_10_nm_film_percent": 13, "width_of_hyperbolic_range_eV": 0.0, "absorption_of_a_small_sphere_in_water_um2_per_um3": {"400 to 700 nm": 11, "700 to 1350 nm": 3.7}, "mean_interband_ε2_from_800_to_2500_nm": 32}, "ground_state": {"method": "r²SCAN", "program": "dft", "energy_above_hull_meV_per_atom": 31, "magnetic_order": "ferromagnetic"}, "notes_on_the_results": {"notes": ["The free electrons' plasma energy is 7.15 eV (7.3 across c and 6.7 along c). The mean ε₁ first rises through zero at 6.29 eV, but with an ε₂ of 4.0 that is too damped to count as a plasmon. With such a loss a zero counts only if its width is under a fifth of its energy, and this one's width is 1.70 eV. The mean ε has no plasmon up to 24 eV.", "Up to 8 eV, the mean ε₂ of the transitions between bands has local peaks of 42 at 1.3 eV and 6.5 at 6.8 eV. It is already over 1 at 0.3 eV, the lowest energy that is looked at, so no onset is given.", "At 633 nm, depending on the polarisation, it reflects 65% across c and 68% along c, a contrast of 3 points.", "The absorption of a small sphere of it in water has no strong, clear peak between 0.5 and 5 eV, but rises to 127 μm² per μm³ by 5 eV. The sphere's plasmon needs ε₁ near −3.5 and a small ε₂.", "From 6.23 eV to 6.36 eV, ε₁ is negative for one polarisation and positive for another. But to count as hyperbolic it has to be larger in size than ε₂ in both, and no such range is 0.05 eV wide. Within that stretch it comes nearest at 6.27 eV, where ε is −0.33 + 3.9i across c and 0.29 + 3.9i along c.", "The remaining notes are on the crystal's structure and ground state.", "The crystal lies 31 meV per atom above another structure of this formula, one from our own calculations in space group Pmma."]}, "run_times": {"this_property": ["r²SCAN single point with independent-particle optics (2 atoms, 12,393 k-points, 38 bands, k·p interpolation between the k-points, spin-polarised): 2.1 min on 4 vCPUs (AMD EPYC)."]}}